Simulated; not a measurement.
{"stack_from_the_bottom_up": "W(110) | about 7.5 S atoms per nm² | W(110)", "subject": "The electrical resistance and the adhesion of a join that holds foreign atoms, such as an etch, a precursor or the air leaves, as at the floor of a via in a chip's wiring.", "series": ["Conductors on both sides of about 7.5 S atoms per nm² (what changes is the conductor)", "S between two crystals of W(110) (what changes is its amount)", "About 7.5 foreign atoms per nm² between two crystals of W(110) (what changes is their element)"], "method": {"structure": "Plane-wave PAW r²SCAN in our DFT code, at 0 K, with a smooth cutoff centred on 450 eV and no spin–orbit coupling. The slab has 80 atoms and 57 Å², with vacuum beyond it and a dipole correction. Its crystals share one plane lattice, at which each bulk was relaxed along the normal. Each lead's outer planes keep that bulk's spacing, and the upper ones move as one block. The rest was relaxed with 14 k-points in the plane and 0.2 eV of Gaussian smearing, without spin.", "search": "The learned potentials PET-MAD-XS and PET-MAD proposed forms, in 1,530 relaxations and short anneals. Those varied each crystal's translation and twin, the foreign atoms' places, and the number of each lead's atoms at its face (by whole formula units), which come from or go to its bulk. 4 of 4 independent searches ended within 0.01 J/m² of PET-MAD's lowest. r²SCAN relaxed 13 forms, and the lowest that kept both leads' crystals whole is given. The faces, their orientation and the repeat were chosen, and the foreign atoms were kept at the join and from forming a gas's molecules, so their loss wasn't tried.", "resistance": "Landauer transmission at zero bias between two semi-infinite perfect crystals, from plane-wave PAW DFT in our DFT code, in r²SCAN, PBEsol, LAK (the meta-GGA of Lebeda, Aschebrock and Kümmel) and PBEsol+SOC (with spin–orbit coupling), all on one structure. The junction's potential comes from a slab of 160 atoms, with about 15 Å or more of each crystal, k-points that span 38 Å or more, a Gaussian smearing of 0.1 eV and no search for lower electronic states. Each crystal's potential comes from a bulk run of its own. The plane waves fade out smoothly around 330 eV in r²SCAN, 330 eV in PBEsol, 570 eV in LAK and 330 eV in PBEsol+SOC. The conductance per area, G, is averaged over the electrons' energies at 300 K, with the atoms at rest, and is summed over 100 inequivalent k-points in r²SCAN, on a fixed mesh of 14×14. With G₁ and G₂ the perfect crystals' ballistic conductances, the specific resistance is 1/G − (1/G₁ + 1/G₂)/2, a formula that takes the arriving electrons' directions to be randomised. 1 fΩ m² is 10⁻¹⁵ Ω m².", "adhesion": "The work of separation is the least that was found for a cut at the join, with the foreign atoms free to take any place on either face, so a fast crack may need more. The leads' atoms only relax after each such move, though that can rebuild a face. None comes from or goes to the bulk on parting, so the faces keep any vacancies of the join. The potentials relaxed 1,238 partings, and r²SCAN their best 6. Those came from two independent searches, whose works differed by 0.01 J/m² (0.4%). They tried other places for the foreign atoms only in cuts that ran among them or within about a plane of the nearest, though then from any depth, and only relaxed the other cuts. The given work takes the lower half of one of those partings and the upper half of another, which together have the stack's atoms, and need 0.10 J/m² (3%) less than any one parting on the relaxations' k-points. Each half keeps the stack's plane lattice, and was shaken and relaxed by r²SCAN, with no other search for reconstructions. The energies are single points with 30 k-points and 0.15 eV of smearing, extrapolated to none, each with a search for lower electronic states, which tries other magnetic orders in r²SCAN only. PBEsol and RPBE use r²SCAN's structures, scaled evenly to their own mean volume of the two leads."}, "checks_and_errors": {"resistance": "This method missed its lab check. On sharp joins of 27 pairs of elemental metals, the main method differed from the resistances measured in cold, mostly sputtered multilayers by a factor of 1.8 on average, with 16 too high, and several off by over threefold. A magnet counted by a quarter of the sum of its two spins' resistances. Without the 4 pairs that mix most in those samples the mean factor was 1.6. Where two pairs' measurements differ by over 75%, it ordered them rightly 83% of the time. Through a layer of h-BN it was many orders of magnitude under the one measurement, whose transferred sheet may not have been in clean contact. We found no usable measurement for a conducting liner, a residue or a compound's join. As a second code, SIESTA with TBtrans repeated 88 of our smaller junctions in PBEsol, on the same structures and by the same formula. Of those, 53 had a liner or residue, and 81 were drawn at random. It gave no result on 2 more. It hadn't finished 2 more. Our DFT code's whole resistance differed from SIESTA's by a median 1.9%, and by at most 17%.", "adhesion": "Works of adhesion missed our lab check, on 12 similar pairs, nearly all with Cu. Clean cells at 0 K differed from the measurements, most of which were made hot, by 99% of their size on average (10 too high).", "our_tests_of_these_stacks": "In 12 stacks, longer leads with refined k-points moved the resistance by under 4%, but by 9% through graphene. In eight, denser k-points moved the work by under 1%. The structure is far less sure. Nearly tied forms have differed twofold in resistance. In ten such joins a repeat of 1.6 to 2 times the area, with nearly the same amount, changed the resistance by a median 11% and by up to 33%. It changed the work by a median 11% and by up to 43%, except that the weakest join's doubled. Those changes include any misses of the searches. In 12 drawn at random, a search of twice the effort from another seed ended over 0.01 J/m² lower twice and higher twice, by up to 0.09 J/m² (about 4% of a typical work). ", "limits": "A join with foreign atoms is in the lowest form that was found with the conductors' faces free to rearrange, and not as a process would leave it. Leads of one conductor are aligned or twinned, so their clean join has no ordinary grain boundary and little or no resistance, whereas two conductors' has its own. The repeat is too small for wide islands. Semilocal functionals can make an oxide or a halide conduct too well."}, "layers_in_r²SCAN": {"lower W": {"crystal": "bcc", "surface_cells": 8, "principal_strains_in_the_plane_percent": [0.0, 0.0], "strain_along_the_normal_percent": 0.0}, "S": {"atoms": {"S": 4}, "atoms_per_nm2": 7.0, "range_of_their_heights_A": 2.85}, "upper W": {"crystal": "bcc", "surface_cells": 8, "principal_strains_in_the_plane_percent": [0.0, 0.0], "strain_along_the_normal_percent": 0.0, "least_angle_between_its_closest_rows_and_those_of_the_crystal_below_deg": 0}, "the_conductor's_atoms_at_the_join_beyond_two_perfect_faces": -4}, "resistance": {"by_method": {"r²SCAN": {"specific_resistance_fOhm_m2": 1.63, "conductance_per_fOhm_m2": 0.3477, "perfect_crystal's_ballistic_conductance_per_fOhm_m2": 0.8, "percent_of_channels_reflected": 56.6, "change_in_the_resistance_on_every_other_k_point_percent": -0.6}, "PBEsol": {"specific_resistance_fOhm_m2": 1.48, "conductance_per_fOhm_m2": 0.3845, "perfect_crystal's_ballistic_conductance_per_fOhm_m2": 0.89, "percent_of_channels_reflected": 56.8, "change_in_the_resistance_on_every_other_k_point_percent": -2.1}, "LAK": {"specific_resistance_fOhm_m2": 1.83, "conductance_per_fOhm_m2": 0.3064, "perfect_crystal's_ballistic_conductance_per_fOhm_m2": 0.697, "percent_of_channels_reflected": 56.0, "change_in_the_resistance_on_every_other_k_point_percent": 0.0}, "PBEsol+SOC": {"specific_resistance_fOhm_m2": 1.72, "conductance_per_fOhm_m2": 0.3273, "perfect_crystal's_ballistic_conductance_per_fOhm_m2": 0.747, "percent_of_channels_reflected": 56.2, "change_in_the_resistance_on_every_other_k_point_percent": -1.2}}, "range_across_methods_as_percent_of_their_mean": 21.1, "what_it_adds_to_a_via_of_10_by_10_nm_in_r²SCAN_ohm": 16.3}, "adhesion": {"the weakest cut": {"work_of_separation_J_m2": {"r²SCAN": 3.12, "PBEsol": 3.65, "RPBE": 2.54}, "S_atoms_on_each_half": {"lower": 2, "upper": 2}, "outer_layers_of_each_relaxed_half_ending_at_its_face": {"lower": "8 W / 5 W / 1 S / 1 S", "upper": "8 W / 7 W / 2 S"}, "work_functions_of_the_parted_faces_in_r²SCAN_eV": {"lower half": 4.81, "upper half": 4.92}}}, "other_low_forms": [{"r²SCAN_energy_over_the_given_form_J_m2": 0.013, "the_conductor's_atoms_at_the_join_beyond_two_perfect_faces": 4, "r²SCAN_specific_resistance_fOhm_m2": 1.62}, {"r²SCAN_energy_over_the_given_form_J_m2": 0.045, "the_conductor's_atoms_at_the_join_beyond_two_perfect_faces": 5, "r²SCAN_specific_resistance_fOhm_m2": 1.25}], "with_copper_for_comparison": {"Cu(111) | about 7.5 S atoms per nm² | Cu(111)": {"specific_resistance_fOhm_m2": {"r²SCAN": 0.894, "PBEsol": 0.839, "LAK": 0.945}, "work_of_separation_J_m2": {"r²SCAN": 1.08, "PBEsol": 1.36, "RPBE": 0.44}, "notes": ["On parting, 6 Cu of the leads moved by over 1 Å (up to 2.5), and the work includes whatever that rebuilding gains."]}}, "bonds_and_charges_in_r²SCAN": {"S": {"its_atoms": {"S": {"atoms": 4, "mean_bader_charge_e": -0.97}}, "their_neighbours": {"S-S": {"shortest_A": 2.86}, "S-W": {"shortest_A": 2.37, "within_3.0_A": {"for_each_atom": 4.0, "mean_A": 2.41}}}, "the_leads'_atoms_within_its_range_of_heights": {"W": {"atoms": 5, "mean_bader_charge_e": 0.23}}, "the_leads'_atoms_that_it_touches_beyond_that_range": {"W": {"atoms": 11, "mean_bader_charge_e": 0.2}}}, "the leads' deeper relaxed planes": {"lower W": {"W": {"atoms": 12, "mean_bader_charge_e": 0.03}}, "upper W": {"W": {"atoms": 15, "mean_bader_charge_e": 0.02}}}, "net_bader_charge_e_per_nm2": {"S": -6.8}}, "notes": ["From the bottom up, the repeat's layers of atoms around the S are 8 W / 8 W / 1 S / 5 W + 1 S / 1 S / 7 W + 1 S / 8 W, with 2.2, 1.7, 0.6, 0.6, 1.7 and 2.2 Å between their mean heights. The plane there that the fewest bonds between the leads' atoms cross has 60% as many as in the lower crystal, counting a bond as fading from 2.83 to 3.16 Å.", "On parting, 1 W of the leads moved by over 1 Å (up to 2.8), and the work includes whatever that rebuilding gains."], "structure": {"about": "The relaxed slab. Its first 16 atoms and its next 16 are perfect crystal, which the lower and the upper lead continue.", "cell_A": [[7.7624, 0.0, 0.0], [2.5875, 7.3185, 0.0], [0.0, 0.0, 36.0]], "atoms_A": [["W", 5.175, 3.659, 8.741], ["W", 5.175, 6.404, 8.741], ["W", 2.587, 1.83, 8.741], ["W", 2.587, 4.574, 8.741], ["W", 0.0, 0.0, 8.741], ["W", 7.762, 2.744, 8.741], ["W", 7.762, 5.489, 8.741], ["W", 5.175, 0.915, 8.741], ["W", 6.469, 4.574, 6.5], ["W", 3.881, 0.0, 6.5], ["W", 3.881, 2.744, 6.5], ["W", 3.881, 5.489, 6.5], ["W", 1.294, 0.915, 6.5], ["W", 1.294, 3.659, 6.5], ["W", 9.056, 6.404, 6.5], ["W", 6.469, 1.83, 6.5], ["W", 3.857, 5.511, 24.515], ["W", 1.27, 0.936, 24.515], ["W", 9.032, 3.681, 24.515], ["W", 9.032, 6.425, 24.515], ["W", 6.445, 1.851, 24.515], ["W", 6.445, 4.596, 24.515], ["W", 3.857, 0.022, 24.515], ["W", 3.857, 2.766, 24.515], ["W", 2.564, 4.596, 26.756], ["W", 7.739, 0.022, 26.756], ["W", 7.739, 2.766, 26.756], ["W", 7.739, 5.511, 26.756], ["W", 5.151, 0.936, 26.756], ["W", 5.151, 3.681, 26.756], ["W", 5.151, 6.425, 26.756], ["W", 2.564, 1.851, 26.756], ["W", 9.104, 6.333, 15.459], ["W", 3.887, 5.49, 15.477], ["W", 1.103, 0.838, 15.506], ["W", 1.395, 3.708, 15.511], ["W", 6.443, 4.561, 15.477], ["W", 2.586, 1.816, 13.263], ["W", 2.609, 4.591, 13.208], ["W", 2.597, 7.277, 13.207], ["W", 7.802, 2.746, 13.259], ["W", 7.766, 5.486, 13.202], ["W", 5.208, 0.891, 13.141], ["W", 5.145, 3.715, 13.17], ["W", 5.189, 6.413, 13.243], ["W", 3.87, 2.748, 10.978], ["W", 3.891, 5.502, 10.989], ["W", 1.291, 0.924, 10.987], ["W", 1.298, 3.653, 10.983], ["W", 9.057, 6.389, 10.968], ["W", 6.464, 1.817, 10.994], ["W", 6.468, 4.562, 10.994], ["W", 3.877, -0.002, 10.984], ["W", 7.829, 5.47, 17.829], ["W", 5.169, 3.782, 17.847], ["W", 5.191, 6.446, 17.748], ["W", 2.525, 1.892, 17.825], ["W", 7.714, 0.033, 17.776], ["W", 7.861, 2.843, 17.769], ["W", 2.631, 4.64, 17.809], ["W", 3.858, 0.026, 20.02], ["W", 3.82, 2.766, 20.05], ["W", 3.859, 5.53, 20.039], ["W", 1.266, 0.929, 20.02], ["W", 9.02, 3.672, 20.049], ["W", 9.021, 6.387, 20.055], ["W", 6.433, 1.831, 20.034], ["W", 6.433, 4.6, 20.023], ["W", 5.168, 6.434, 22.254], ["W", 2.565, 1.858, 22.274], ["W", 2.578, 4.602, 22.276], ["W", 7.747, 0.028, 22.274], ["W", 7.743, 2.77, 22.272], ["W", 7.748, 5.507, 22.281], ["W", 5.155, 0.939, 22.266], ["W", 5.16, 3.686, 22.268], ["S", 5.812, 1.499, 17.748], ["S", 6.119, 2.251, 14.895], ["S", 6.874, 6.856, 16.081], ["S", 3.178, 2.118, 15.559]]}, "run_times": ["r²SCAN relaxation of a bulk crystal, in our DFT code (1 atoms): 5 s on 8 vCPUs (AMD EPYC).", "r²SCAN relaxation of the bulk crystals on their common plane lattice, in our DFT code (1 atoms): 11 s on 16 vCPUs (AMD EPYC).", "search for the stack's forms with the learned potentials PET-MAD-XS and PET-MAD, 4 runs (80 to 88 atoms): 1,485 to 3,768 s each on 16 vCPUs (AMD EPYC).", "r²SCAN relaxation of the stack, in our DFT code, 13 runs (80 to 89 atoms): 15 to 27 s each on one H200.", "r²SCAN single point of a strained bulk crystal, in our DFT code (1 atoms): 15 s on 16 vCPUs (AMD EPYC).", "r²SCAN single point, in our DFT code, 4 runs (39 to 89 atoms): 26 to 43 s each on one H200.", "search for the weakest cut with the learned potentials PET-MAD-XS and PET-MAD, 2 runs (80 atoms): 186 to 221 s each on 16 vCPUs (AMD EPYC, Intel Xeon).", "r²SCAN relaxation of one of the parted halves, in our DFT code, 4 runs (38 atoms): 78 to 304 s each on 16 vCPUs (AMD EPYC, Intel Xeon).", "r²SCAN relaxation of one of the parted halves, in our DFT code, 8 runs (39 to 42 atoms): 8 to 11 s each on one H200.", "PBEsol relaxation of a bulk crystal, in our DFT code (1 atoms): 4 s on 8 vCPUs (AMD EPYC).", "PBEsol single point, in our DFT code, 2 runs (39 to 80 atoms): 14 to 22 s each on one H200.", "RPBE relaxation of a bulk crystal, in our DFT code (1 atoms): 5 s on 8 vCPUs (AMD EPYC).", "RPBE single point, in our DFT code, 2 runs (39 to 80 atoms): 18 to 19 s each on one H200.", "r²SCAN relaxation of one of the parted halves, in our DFT code (41 atoms): 11 s on one H100.", "r²SCAN single point, in our DFT code (41 atoms): 420 s on 16 vCPUs (AMD EPYC).", "PBEsol single point, in our DFT code (41 atoms): 174 s on 16 vCPUs (AMD EPYC).", "RPBE single point, in our DFT code (41 atoms): 158 s on 16 vCPUs (AMD EPYC).", "r²SCAN transmission in our DFT code, 3 runs (160 to 169 atoms): 57 to 77 s each on one H200.", "PBEsol transmission in our DFT code (160 atoms): 61 s on one H200.", "LAK transmission in our DFT code (160 atoms): 80 s on one H200.", "PBEsol+SOC transmission in our DFT code (160 atoms): 300 s on one H200."]}